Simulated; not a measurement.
{"formula": "C11H13BrN2O2", "space_group": "P2_1", "property": "spin–orbit splittings at the band edges", "method": {"name": "r²SCAN with spin–orbit coupling", "program": "dft", "known_error": "In our tests on 11 semiconductors with no atom heavier than tellurium, r²SCAN's split-off energies were typically 5% under the measured ones (in Carrier and Wei, arXiv:cond-mat/0403409), while its gaps are usually too narrow, and its spin splittings have had only one test against measurement (Sakano et al., arXiv:1205.3005)."}, "notes": ["The bands, and so the gap, were made self-consistent with spin–orbit coupling, with no atom moved.", "Coordinates of k are in the reciprocal axes of the conventional cell.", "The remaining notes are on the crystal's structure and ground state.", "In a crystal of molecules, the gap in r²SCAN+rVV10 was typically 35 to 45% narrower than by G₀W₀ in our tests."], "structure": {"cell": {"a": 7.499, "b": 5.329, "c": 14.343, "beta": 101.89}, "sites": [["C", "2a", 0.0126, 0, 0.1593], ["C", "2a", 0.0123, 0.7167, 0.8996], ["C", "2a", 0.1392, 0.3563, 0.8319], ["C", "2a", 0.1835, 0.793, 0.9493], ["C", "2a", 0.2036, 0.98, 0.1993], ["C", "2a", 0.2853, 0.1801, 0.164], ["C", "2a", 0.293, 0.7741, 0.2629], ["C", "2a", 0.3092, 0.4321, 0.8808], ["C", "2a", 0.3617, 0.843, 0.3679], ["C", "2a", 0.3316, 0.6472, 0.9388], ["C", "2a", 0.5, 0.0534, 0.382], ["H", "2a", 0.1141, 0.7692, 0.4062], ["H", "2a", 0.1452, 0.0782, 0.3906], ["H", "2a", 0.1252, 0.1912, 0.7867], ["H", "2a", 0.1822, 0.4725, 0.0669], ["H", "2a", 0.2005, 0.961, 0.9928], ["H", "2a", 0.1984, 0.6173, 0.2609], ["H", "2a", 0.2563, 0.9323, 0.4875], ["H", "2a", 0.271, 0.6379, 0.6488], ["H", "2a", 0.4279, 0.6776, 0.4045], ["H", "2a", 0.4119, 0.7008, 0.2388], ["H", "2a", 0.4275, 0.231, 0.1757], ["H", "2a", 0.4284, 0.3247, 0.8736], ["H", "2a", 0.4672, 0.7012, 0.9756], ["O", "2a", 0.3639, 0.5005, 0.6595], ["O", "2a", 0.4846, 0.2441, 0.4266], ["N", "2a", 0.1562, 0.3216, 0.1049], ["N", "2a", 0.2107, 0.9116, 0.4153], ["Br", "2a", 0.0553, 0.9097, 0.622]], "relaxed_in": "r²SCAN+rVV10", "starting_structure": "a measured one from the Crystallography Open Database"}, "values": {"r²SCAN_gap_without_the_coupling_eV": 3.47, "r²SCAN_gap_with_the_coupling_eV": 3.47, "valence_top_at": "near k = (0.5, 0.42, −0.42)", "conduction_bottom_at": "near k = (0, 0.44, 0)", "valence_spin_splitting_meV": 0, "conduction_spin_splitting_meV": 0}, "ground_state": {"method": "r²SCAN+rVV10", "program": "dft", "energy_above_hull_meV_per_atom": 155, "magnetic_order": "none"}, "notes_on_the_results": {"notes": ["Without the coupling, neither edge is a threefold level that lies clear of the other bands, so no split-off energy is given.", "Spins at the valence edge: the band's two branches lie within 1 meV of each other. The edge lies 0.105 Å⁻¹ from the zone-boundary point k = (0.5, 0.5, −0.5), where time reversal makes them meet, and 16 meV higher than the band there. That is more than the splitting, so the edge has been moved by something else, and no linear coefficient describes it.", "Spins at the conduction edge: the band's two branches lie within 1 meV of each other. The edge lies 0.074 Å⁻¹ from the zone-boundary point k = (0, 0.5, 0), where time reversal makes them meet, and 12 meV lower than the band there. That is more than the splitting, so the edge has been moved by something else, and no linear coefficient describes it."]}, "run_times": {"this_property": ["r²SCAN single point, 2 runs (58 atoms): 7 s (18 k-points) and 22 s (80 k-points) on 16 vCPUs (AMD EPYC).", "r²SCAN single point with band energies, 3 runs (58 atoms, 18 k-points): from 17 s (bands at 27 k-points) to 24 s (bands at 56 k-points) on 16 vCPUs (AMD EPYC), summing to 60 s.", "r²SCAN+SOC single point with band energies (58 atoms, 18 k-points, with a search for the band edges over many further k-points): 1.9 min on 16 vCPUs (AMD EPYC).", "Together these used 54 vCPU-minutes."]}}